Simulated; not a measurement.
{"formula": "CaFeCoC2", "space_group": "I-4m2", "property": "optical response and colour of a metal", "method": {"name": "r²SCAN", "program": "dft", "known_error": "In our tests on 21 metals, its reflectance near 633 nm missed the measured one by 4 percentage points in the median, but by 19 to 28 in copper, TiN and AuAl₂, and in an earlier test by 38 in VN."}, "notes": ["The spectrum is that of independent particles, without local fields or spin–orbit coupling. The free electrons' damping isn't calculated, but taken as 0.1 eV. The transitions between bands are smeared by 0.1 eV, and their lifetimes, which would smooth peaks and dips, are left out.", "A reflectance is a flat surface's at normal incidence, and the colour is that of its mirror reflection in daylight. They and ε are means over polarisations. The film is free-standing and has that mean ε, and the sunlight is AM1.5G. The sphere is far smaller than the wavelength, and a value for a range is a mean over photon energy.", "The lowest plasmon is taken as the first energy at which ε₁ rises through zero with an ε₂ under 2, or under 5 if that zero is sharp. The strongest peak of energy loss can lie far higher. Over 8 eV ε₁ often grazes zero, so the plasmon can be many eV wide, and another zero could have counted. Its energy hasn't been tested against measurement.", "The remaining notes are on the crystal's structure and ground state.", "r²SCAN puts the magnetic metals Cr, Fe and Co too low in energy beside many of their compounds, so one that has been made can seem unstable, most of all where that element is among its competing phases."], "values": {"unscreened_plasma_energy_of_free_electrons_eV": 3.71, "least_unscreened_plasma_energy_over_polarisations_eV": 3.2, "polarisation_of_plasmon_and_onset": "across c", "lowest_plasmon_eV": 11.89, "interband_onset_eV": null, "reflectance_percent": {"450 nm": 41, "550 nm": 45, "633 nm": 44, "650 nm": 43}, "permittivity_at_633_nm": {"ε1": 4.5, "ε2": 15}, "interband_ε2": {"0.5 eV": 17, "0.75 eV": 15, "1 eV": 17, "1.25 eV": 15, "1.5 eV": 16, "2 eV": 15, "3 eV": 8.9, "5 eV": 9.1}, "colour_CIELAB": {"L*": 72, "a*": -1, "b*": 4, "C*": 4}, "sunlight_absorbed_by_an_opaque_piece_percent": 54, "daylight_through_a_10_nm_film_percent": 31, "width_of_hyperbolic_range_eV": 0.0, "absorption_of_a_small_sphere_in_water_um2_per_um3": {"400 to 700 nm": 19, "700 to 1350 nm": 7.8}, "mean_interband_ε2_from_800_to_2500_nm": 16}, "structure": {"cell": {"a": 3.397, "c": 9.965}, "sites": [["Ca", "2a", 0, 0, 0], ["Fe", "2c", 0, 0.5, 0.25], ["Co", "2d", 0, 0.5, 0.75], ["C", "4e", 0, 0, 0.3359]], "relaxed_in": "r²SCAN", "starting_structure": "a calculated one from the Alexandria database"}, "ground_state": {"method": "r²SCAN", "program": "dft", "energy_above_hull_meV_per_atom": 213, "magnetic_order": "none"}, "notes_on_the_results": {"notes": ["The free electrons' plasma energy is 3.71 eV (3.9 across c and 3.2 along c). The plasmon is given for light polarised across c, where the crystal conducts best. That polarisation's ε₁ first rises through zero at 0.78 eV, but with an ε₂ of 22 that is too damped to count as a plasmon. The lowest zero that is sharp, or has little loss, is the plasmon at 11.89 eV.", "Up to 8 eV, the mean ε₂ of the transitions between bands has a local peak of 9.1 at 5.0 eV. For light polarised across c, the ε₂ of the transitions between bands is already over 1 at 0.3 eV, the lowest energy that is looked at, so no onset is given. A clear window, in which it stays under 1 just above the plasmon, is looked for only where the plasmon lies under 5 eV.", "At 633 nm, depending on the polarisation, it reflects 47% across c and 38% along c, a contrast of 9 points.", "Between 0.5 and 5 eV, a small sphere of it in water absorbs with its most prominent peak at 3.28 eV, where its cross-section for each volume is 35 μm² per μm³ and ε is −0.37 + 8.5i for the polarisation that absorbs most. The sphere's plasmon needs ε₁ near −3.5 and a small ε₂.", "From 5.01 eV to 7.28 eV, ε₁ is negative for one polarisation and positive for another, and that is the widest of several such stretches. But to count as hyperbolic it has to be larger in size than ε₂ in both, and no such range is 0.05 eV wide. Within that stretch it comes nearest at 6.96 eV, where ε is −1.7 + 3.9i across c and 3.6 + 8.1i along c."]}, "run_times": {"this_property": ["r²SCAN single point with independent-particle optics (5 atoms, 972 k-points, 486-point k-mesh for the optics, 63 bands, k·p interpolation between the k-points): 37 s on 4 vCPUs (AMD EPYC)."]}}